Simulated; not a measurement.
{"formula": "V5Ru6Ge", "space_group": "P2/m", "property": "plasma frequency and Fermi velocity", "method": {"name": "r²SCAN", "program": "The DFT code and BoltzTraP2 26.3.1", "known_error": "In our tests on 28 metals, its plasma frequencies missed the measured ones by 13% in the median and were mostly too high, most of all in the magnets Fe and FeSn, at 1.7 and 2.6 times the measured."}, "notes": ["BoltzTraP2 interpolated the bands from 1296 irreducible k-points. The sums over the Fermi surface are at 300 K, without spin–orbit coupling. The plasma frequency is Drude's, unscreened. All electrons are taken to have one mean free path λ, which isn't calculated. Correlations that make electrons heavier are left out.", "These are the figures of the magnetic order that is given, and can change much with that order.", "The remaining notes are on the crystal's structure and ground state.", "r²SCAN can give a metal moments that are too large, or that the real one lacks, and can choose the wrong order."], "structure": {"cell": {"a": 4.261, "b": 5.876, "c": 6.68, "beta": 105.69}, "sites": [["V", "1a", 0, 0, 0], ["V", "2m", 0.3554, 0, 0.6525], ["V", "2n", 0.357, 0.5, 0.6537], ["Ru", "2j", 0.5, 0.2474, 0], ["Ru", "4o", 0.1339, 0.2489, 0.3214], ["Ge", "1b", 0, 0.5, 0]], "relaxed_in": "r²SCAN", "starting_structure": "a calculated one from the Alexandria database"}, "values": {"plasma_frequency_eV": 1.7, "rms_fermi_velocity_1e5_m_per_s": 1.74, "resistivity_times_mean_free_path_1e-16_ohm_m2": 32.9, "lowest_plasma_frequency_eV": 1.32, "highest_plasma_frequency_eV": 2.19, "resistivity_times_mean_free_path_along_best_axis_1e-16_ohm_m2": 22.5, "resistivity_times_mean_free_path_along_worst_axis_1e-16_ohm_m2": 45.8}, "ground_state": {"method": "r²SCAN", "program": "dft", "energy_above_hull_meV_per_atom": 2, "magnetic_order": "antiferromagnetic"}, "notes_on_the_results": {"notes": ["The plasma frequency is 2.19 eV along b, 1.44 at 7° from the normal to the bc plane and 1.32 at 7° from c, with a root mean square of 1.70. On their own k-mesh, these sums have 0.49 states per eV and atom at the Fermi level.", "The resistivity times λ is 22.5 × 10⁻¹⁶ Ω m² along b, 40.2 at 16° from a and 45.8 at 16° from the normal to the ab plane, with a harmonic mean of 32.9."]}, "run_times": {"this_property": ["r²SCAN single point with band energies, 15 runs (24 atoms, 280 k-points, spin-polarised): from 81 s (bands at 74 k-points) to 3.0 min (bands at 259 k-points) on 16 vCPUs (AMD EPYC), summing to 34 min.", "BoltzTraP2, band interpolation and Boltzmann transport, 4 runs (24 atoms): from 5 s (24 bands, 74 irreducible k-points) to 11 s (26 bands, 1,296 irreducible k-points) on 4 vCPUs (AMD EPYC), summing to 27 s.", "Together these used 9.2 vCPU-hours."]}}